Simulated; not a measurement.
{"formula": "La3AuO6", "space_group": "P2/m", "property": "dielectric response", "method": {"name": "r²SCAN perturbation theory, at 0 K", "program": "dft", "known_error": "In our tests against measurements, in r²SCAN, electronic permittivities under 5, in transition metals' compounds, were typically 10% off (4 crystals), and static ones under 20 were 4% off (85, mostly measured at room temperature)."}, "notes": ["The indices and the reflectance, at normal incidence, hold well below the gap and above the vibrations, and the polarisability is by Clausius and Mossotti's relation. A single permittivity is a mean over directions, and the single index and the reflectance follow from the mean electronic permittivity. The principal indices are listed lowest first, and the birefringence is their spread.", "Tensors have x along a and y in the plane of a and b, and a Born tensor is that of the atom at its site's listed position, with a row for each direction of the field. An element's sites are numbered in the structure's order.", "The listed frequencies are harmonic, at Γ and transverse, with each degenerate set given once. Stability away from Γ wasn't calculated.", "The values leave out spin–orbit coupling.", "The remaining notes are on the crystal's structure and ground state.", "In our tests on compounds of Rh, Ir, Pd, Pt or Au with oxygen or a halogen, the gap in r²SCAN was typically 30 to 50% narrower than HSE06's, which may itself be too wide."], "caution": "Some of these results are doubtful; see the notes after them.", "structure": {"cell": {"a": 3.993, "b": 5.75, "c": 6.979, "beta": 104.16}, "sites": [["La", "1a", 0, 0, 0], ["La", "2n", 0.3859, 0.5, 0.726], ["Au", "1c", 0, 0, 0.5], ["O", "2j", 0.5, 0.2537, 0], ["O", "4o", 0.1378, 0.2494, 0.3336]], "relaxed_in": "r²SCAN", "starting_structure": "a guess, made by putting other elements into another crystal's structure, and relaxing or resizing it with learned potentials"}, "values": {"static_permittivity": 18.3, "electronic_permittivity": 4.82, "ionic_permittivity": 13.5, "refractive_index": 2.2, "principal_refractive_indices": [2.044, 2.228, 2.307], "birefringence": 0.263, "reflectance_below_the_gap": 0.14, "electronic_polarisability_Å3_per_formula_unit": 20.8, "static_permittivity_tensor": [[15.3, 0, -0.3], [0, 18.9, 0], [-0.3, 0, 20.8]], "electronic_permittivity_tensor": [[4.51, 0, -0.39], [0, 5.32, 0], [-0.39, 0, 4.64]], "born_charges_e": [{"site": "La1", "mean": 4.15, "tensor": [[4.51, 0, -0.46], [0, 3.63, 0], [-0.07, 0, 4.3]]}, {"site": "La2", "mean": 4.35, "tensor": [[4.0, 0, 0.08], [0, 4.9, 0], [0.06, 0, 4.15]]}, {"site": "Au", "mean": 1.75, "tensor": [[0.88, 0, -1.1], [0, 2.84, 0], [-1.24, 0, 1.52]]}, {"site": "O1", "mean": -2.78, "tensor": [[-2.45, 0, 0.19], [0, -2.86, 0], [-0.01, 0, -3.05]]}, {"site": "O2", "mean": -2.26, "tensor": [[-2.13, -0.36, 0.25], [-0.49, -2.64, 0.55], [0.3, 0.43, -2.01]]}], "infrared_active_frequencies_cm-1": [98, 109, 114, 118, 129, 194, 260, 277, 287, 297, 352, 358, 437, 531, 615], "permittivity_that_each_adds": [2.02, 0.87, 1.69, 0.8, 0.93, 0.0, 2.24, 1.81, 0.25, 0.95, 0.26, 0.28, 0.79, 0.5, 0.12], "other_optical_frequencies_cm-1": [50, 113, 168, 190, 234, 302, 319, 358, 365, 527, 565, 629], "highest_polar_longitudinal_frequency_cm-1": 660}, "ground_state": {"method": "r²SCAN", "program": "dft", "energy_above_hull_meV_per_atom": 0, "magnetic_order": "none"}, "notes_on_the_results": {"notes": ["The k-mesh may be coarse for the vibrations. It wasn't refined further, since a small error in their forces would change the static permittivity by under 4%.", "Of the 13.5 that the ions add to the mean permittivity, 2.24 comes from the vibration at 260 cm⁻¹ (kinetic energy 84% O), 2.02 from that at 98 cm⁻¹ (54% Au and 42% La) and 1.81 from that at 277 cm⁻¹ (84% O and 15% La). The polar vibrations' mean frequency, weighted by what each adds and taken over inverse squares, is 149 cm⁻¹.", "The lowest optical vibration's kinetic energy is 50% O and 50% La, and the highest one's 100% O.", "The structure's symmetry forbids piezoelectricity."]}, "run_times": {"this_property": ["r²SCAN DFPT Γ-point phonons, permittivity and Born charges with their ground state (10 atoms, 90 k-points, further k-points of its own for the field's response): 32 s on 16 vCPUs (Intel Xeon)."]}}